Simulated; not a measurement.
{"formula": "Cr3MnB4", "space_group": "Pmm2", "property": "magnetic ground state among collinear orders", "method": {"name": "r²SCAN", "program": "dft", "known_error": "On metals of V to Ni other than oxides and halides in our tests, it told rightly whether a magnet has a net moment or is an antiferromagnet in 82 of 96, made strong magnets' net moments 14% too large on average, and gave moments to 13 of 22 that have no magnetic order. Its competing phases and elements may have used any of our builds. Put on one zero, their energies agreed within 0.13 meV per atom in nine of ten, but about one magnetic run in fifty ended in another state."}, "notes": ["The moments are spins alone, and a site's is that within a sphere whose radius is about 0.4 of its atom's shortest bond.", "A label such as Cr1 counts that element's sites, in the structure's order.", "r²SCAN puts the magnetic metals Cr, Fe and Co too low in energy beside many of their compounds, so one that has been made can seem unstable, most of all where that element is among its competing phases.", "Plain r²SCAN's moments in the antiferromagnetic metals that we tested were about right where the measured ones are large, but 1 to 2 μB too high where those are about 2 μB or less. Plain r²SCAN also gives moments, small or large, to many metals that have no magnetic order."], "caution": "Some of these results are doubtful; see the notes after them.", "values": {"magnetic_order": "antiferromagnetic", "kind_of_order_is_decided_in_this_method": true, "net_moment_μB_per_formula_unit": 0.0, "site_moments_μB": {"Cr1": [0.14, -0.14], "Cr2": [0.05, -0.05], "Cr3": [0.87, -0.87], "Mn": [2.26, -2.26], "B3": [0.04, -0.04], "B4": [0.03, -0.03]}, "list_of_orders": [{"order": "the ground state's order (spins opposed in all of the Cr3–Cr3 pairs at 2.92 Å, all of the Mn–Mn pairs at 2.92 Å, none of the Cr3–Cr3 pairs at 2.93 Å and none of the Mn–Mn pairs at 2.93 Å)", "energy_meV_per_magnetic_atom": -2.9}, {"order": "parallel spins (0.1 μB on Cr)", "energy_meV_per_magnetic_atom": 0}, {"order": "another order (0.1 μB on Cr)", "energy_meV_per_magnetic_atom": 3.8}]}, "structure": {"cell": {"a": 2.909, "b": 2.937, "c": 7.784}, "sites": [["Cr", "1a", 0, 0, 0], ["Cr", "1b", 0, 0.5, 0.4994], ["Cr", "1c", 0.5, 0, 0.2894], ["Mn", "1d", 0.5, 0.5, 0.7873], ["B", "1a", 0, 0, 0.7105], ["B", "1b", 0, 0.5, 0.208], ["B", "1c", 0.5, 0, 0.5784], ["B", "1d", 0.5, 0.5, 0.0772]], "relaxed_in": "r²SCAN", "starting_structure": "a guess, made by putting other elements into another crystal's structure, and relaxing or resizing it with learned potentials"}, "ground_state": {"method": "r²SCAN", "program": "dft", "energy_above_hull_meV_per_atom": 14}, "notes_on_the_results": {"notes": ["By their coarse meshes of k-points, the list's energies can be several meV off.", "Spins are opposed in all of the Cr3–Cr3 pairs at 2.91 Å and in all of the Mn–Mn pairs at 2.91 Å. The spins form alternating (100) layers, 2.9 Å apart.", "This is the lowest state found from 21 collinear starts. The list's distances and energies, per magnetic atom, are from rougher runs with fewer k-points, on the structure relaxed from parallel spins. With the two compared states relaxed and with the full k-points, this state lies 6.0 meV per magnetic atom below parallel spins. The list leaves out further states, from +39 up. The atoms that count as magnetic here are 1/3 of the Cr and all of the Mn."]}}